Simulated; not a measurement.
{"formula": "Al4Sb3As", "space_group": "P-43m", "property": "infrared spectrum", "method": {"name": "r²SCAN+rVV10, from the harmonic vibrations at Γ and the Born charges, with the response to a field in r²SCAN", "program": "dft", "known_error": "In our tests of r²SCAN on 200 measured infrared and Raman lines of 41 crystals, half of the frequencies were within 1.6% and nine in ten within 7%, soft ones worst, but no intensity was compared with a measurement."}, "notes": ["By symmetry, the optical modes are A1 + E, seen in Raman spectra alone; 4T2, seen in both Raman and infrared spectra; and 2T1, seen in neither.", "The lines are at their harmonic, transverse frequencies. Stability away from Γ wasn't calculated. Intensities are areas, averaged over directions and for a mole of the formula as it's written. A relative one has the largest as 100, and is null where symmetry forbids the line. Only the main shares of the kinetic energy are given. A line with no motion named may still stretch bonds.", "The values leave out spin–orbit coupling.", "The remaining notes are on the crystal's structure and ground state.", "Without spin–orbit coupling, a narrow gap in r²SCAN+rVV10 of a compound of Sb, Te, Hg or Tl can be too wide as well as too narrow.", "With spin–orbit coupling a gap in r²SCAN+rVV10 is usually too narrow, so it needn't be nearer the real one than the gap without."], "values": {"infrared_active_lines": 4, "strongest_line_cm-1": 326, "its_intensity_km_per_mol": 2076, "total_intensity_km_per_mol": 2085, "highest_polar_longitudinal_frequency_cm-1": 350, "lines": [{"frequency_cm-1": 73, "symmetry": "T1", "relative_intensity": null, "raman_active": false, "kinetic_energy": "Sb 82%, Al 18%"}, {"frequency_cm-1": 79, "symmetry": "T2", "relative_intensity": 0, "raman_active": true, "kinetic_energy": "Sb 51%, As 28%, Al 21%"}, {"frequency_cm-1": 172, "symmetry": "T2", "relative_intensity": 0, "raman_active": true, "kinetic_energy": "Sb 61%, As 38%"}, {"frequency_cm-1": 298, "symmetry": "T2", "relative_intensity": 0, "raman_active": true, "kinetic_energy": "Al 78%", "motion": "stretches Al–Sb and Al–As"}, {"frequency_cm-1": 301, "symmetry": "T1", "relative_intensity": null, "raman_active": false, "kinetic_energy": "Al 82%, Sb 18%", "motion": "stretches Al–Sb"}, {"frequency_cm-1": 326, "symmetry": "T2", "relative_intensity": 100, "raman_active": true, "kinetic_energy": "Al 79%", "motion": "stretches Al–Sb"}, {"frequency_cm-1": 348, "symmetry": "A1", "relative_intensity": null, "raman_active": true, "kinetic_energy": "Al 100%", "motion": "stretches Al–As"}, {"frequency_cm-1": 359, "symmetry": "E", "relative_intensity": null, "raman_active": true, "kinetic_energy": "Al 100%", "motion": "stretches Al–Sb"}]}, "structure": {"cell": {"a": 6.035}, "sites": [["Al", "4e", 0.2402, 0.2402, 0.2402], ["Sb", "3c", 0, 0.5, 0.5], ["As", "1a", 0, 0, 0]], "relaxed_in": "r²SCAN+rVV10", "starting_structure": "an ordered model of a disordered alloy, made by putting other elements into a structure from the Materials Project or the Crystallography Open Database and relaxing it with the learned potential PET-OMat"}, "ground_state": {"method": "r²SCAN+rVV10", "program": "dft", "energy_above_hull_meV_per_atom": 25, "magnetic_order": "none"}, "notes_on_the_results": {"notes": ["The Born charges, as means over directions and each element's atoms, are 1.94 for Al, −1.83 for Sb and −2.27 for As. A flat surface's strongest phonon polariton, at which the permittivity is −1, lies at 348 cm⁻¹."]}, "run_times": {"this_property": ["r²SCAN+rVV10 finite-difference Γ-point phonons with their ground state (8 atoms, 5×5×5 k-mesh): 23 s on 16 vCPUs (AMD EPYC).", "r²SCAN DFPT permittivity and Born charges with their ground state (8 atoms, 5×5×5 k-mesh, 5×5×5 k-mesh for the density and further k-points of its own for the field's response): 13 s on 16 vCPUs (AMD EPYC).", "Together these used 9.6 vCPU-minutes."]}}